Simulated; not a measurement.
{"formula": "LaVO4", "space_group": "I4_1/amd", "property": "point defect", "of": {"defect": "interstitial H"}, "method": {"name": "r²SCAN supercell at one k-point, searched from several starting structures in PBEsol, corrected for its size, and set against HSE06's band edges", "program": "VASP 6.6.1, with our DFT code for the band edges and the permittivity, and pydefect 0.10.1 for the correction", "known_error": "This sort of defect wasn't checked systematically, but donors' levels deeper than 0.1 eV were 0.4 eV from measured ones on average, and anion vacancies' 0.6 eV; formation energies were 0.5 eV off for Schottky and Frenkel pairs, nearly all in halides, and a like calculation of neutral oxygen vacancies was 0.8 eV off."}, "notes": ["Charges from +1 to −1 were calculated, in a supercell of 48 atoms whose images lie 9.9 Å apart. There, at one mean-value k-point, away from Γ, VASP relaxed ten defect structures with PBEsol, and then, with r²SCAN, the best at each charge that the defect held. A relaxation stops, often at its first step in the second functional, once it is predicted to gain under 4 meV more in the first or 8 meV in the second, and that gain is counted. One that runs out of steps may have up to 50 meV left. The size correction (after Kumagai and Oba) uses a static permittivity of 10.5 to 14.9 by axis.", "Only its likeliest places were calculated, so a lower one may have been missed. Only the nearest neighbours are listed, so longer bonds may be left out. In such a compound of V, HSE06's gap may be too wide as well as too narrow, and the levels' depths err with it. The edges' error also passes into the formation energies of charged states, and of those with a shallow or localised carrier.", "The remaining notes are on the crystal's structure and ground state.", "In our tests on thirteen oxides of pentavalent V, the gap in r²SCAN was from 13% narrower than the measured one to 30% wider, and more often wider."], "structure": {"origin_choice": 2, "cell": {"a": 7.468, "c": 6.543}, "sites": [["La", "4a", 0, 0.75, 0.125], ["V", "4b", 0, 0.25, 0.375], ["O", "16h", 0, 0.0731, 0.2088]], "relaxed_in": "r²SCAN", "starting_structure": "a calculated one from the Materials Project"}, "values": {"host_band_gap_eV": 4.58, "stable_charges": [1, 0], "transition_levels": [{"charges": "+1/0", "above_valence_band_eV": 3.55, "below_conduction_band_eV": 1.03}], "formation_energy_with_fermi_level_at_valence_band_top_eV": {"+1": -2.15, "0": 1.41, "-1": 6.5}, "formation_energy_with_fermi_level_in_mid_gap_eV": 0.15, "growth_for_these_energies": {"favours_the_defect": "most", "chemical_potentials_from_elements_at_0_K_eV": {"H": -0.71}, "in_equilibrium_with": ["H₂ gas at 1000 K and 1 bar"]}, "unpaired_electrons": {"+1": 0, "0": 1}, "capture_of_a_carrier": {"charge_before": 0, "captures": "hole", "zero_phonon_line_eV": 3.55, "relaxation_energy_eV": 1.16, "mean_phonon_energy_meV": 80, "huang_rhys_factor": 14.6, "classical_barrier_to_nonradiative_capture_eV": 1.22, "emission_peak_if_radiative_eV": 2.39, "emission_width_at_300_K_eV": 0.75}}, "ground_state": {"method": "r²SCAN", "program": "our DFT code", "energy_above_hull_meV_per_atom": 0, "magnetic_order": "none"}, "notes_on_the_results": {"notes": ["Aligned by the mean electrostatic potential, HSE06's valence-band top lies 0.67 eV below r²SCAN's, and its conduction-band bottom 0.49 eV above r²SCAN's, whose gap is 3.42 eV with the supercell's settings. Unless it is said below, a deep level stays put while those edges move, so its depth changes by that edge's shift.", "At a charge of +1, it has 1 O at 1.01 Å. At a charge of 0, with one unpaired electron and 87% of the atoms' spin on one V, it has 1 O at 0.99 Å.", "At a charge of −1 it or the atoms near it can rearrange, but the best such structure that was found misses being stable by 0.52 eV where it comes nearest: it has 2 V at 1.81 to 1.91 Å.", "At a charge of 0 the defect can capture a hole from the valence-band top, which frees 3.55 eV. The atoms then move, by 2.0 amu^½ Å in mass-weighted distance, and give 1.16 eV to phonons, so the emission peaks at 2.39 eV. Of that relaxation, 0.36 eV is the correction for the cell's size, mostly for the ions' polarisation beyond it. The motion and its forces are only those within the cell. By the forces that set off that motion, the phonons' mean energy is 80 meV, and so the Huang–Rhys factor is 15. That makes the band 0.72 eV wide at half its height in the cold, and 0.75 eV at 300 K. The two states' parabolas cross 1.2 eV up, which is the classical barrier to capture without light. Any error in HSE06's gap passes into these energies. Stiff modes rule the phonons' mean energy, so the Huang–Rhys factor is a lower bound. The hole is taken from its band's edge, though by this method it first traps itself in this crystal, by 0.40 eV, which would lower the zero-phonon line by as much. In our tests in GaN, this method's emission peaks were 0.15 to 0.9 eV too low.", "H₂ is taken as no richer than at 1000 K and 1 bar, and all else is at 0 K. Steam and hydrogen's other gaseous compounds are counted only as solids at 0 K, so in a crystal that hydrogen reduces easily the true formation energy is higher. With the Fermi level less than 2.15 eV above the valence-band top its energy is below zero, so it would form until it had pushed the Fermi level back."]}, "run_times": {"this_property": ["Our DFT code, r²SCAN single point (12 atoms, 45 k-points): 4 s on 4 vCPUs (AMD EPYC).", "Our DFT code, HSE06 single point with band energies (12 atoms, 3×3×3 k-mesh, bands at 1 k-point): 13 s on 16 vCPUs (AMD EPYC).", "Our DFT code, r²SCAN single point with band energies (12 atoms, 5×5×5 k-mesh, bands at 4 k-points): 5 s on 4 vCPUs (AMD EPYC).", "Our DFT code, r²SCAN DFPT Γ-point phonons, permittivity and Born charges with their ground state (12 atoms, 45 k-points, 45-point k-mesh for the density and further k-points of its own for the field's response): 10 s on 16 vCPUs (AMD EPYC).", "pydefect, finite-size charge corrections, 12 runs: 2 to 3 s each on 4 vCPUs, summing to 27 s.", "Its runs, timed or not, include those on the perfect crystal, and any on an element, but not those behind its hull of competing phases."]}}